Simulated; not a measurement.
{"formula": "Mg2ZnTeO6", "space_group": "R3", "property": "electric field gradients and quadrupole couplings", "method": {"name": "r²SCAN", "program": "dft", "known_error": "In our tests on 74 crystals, 83 quadrupole couplings of various elements lay typically 10% from the measured ones, and within 25% four times in five, though small ones can be far off."}, "notes": ["The gradients are for atoms at rest. Vzz is the tensor's principal value of largest size. A coupling is the size of eQVzz/h, for the isotope's tabulated quadrupole moment Q (Stone, IAEA, INDC(NDS)-0833, 2021). A site's number counts its element's sites in the structure's order.", "Spin–orbit coupling is left out, which can move the gradients at and beside Te. In our tests it moved some heavy elements' by next to nothing, and Bi's in Bi₂Se₃ by over half.", "The remaining notes are on the crystal's structure and ground state.", "The gap in r²SCAN is typically 20 to 30% too narrow, by our tests."], "values": {"sites": {"Mg1": {"Vzz_1e21_V_per_m2": 0.8, "asymmetry": 0.0, "isotope": "25Mg", "quadrupole_coupling_size_MHz": 3.84, "highest_NQR_line_MHz": 1.15}, "Mg2": {"Vzz_1e21_V_per_m2": 0.64, "asymmetry": 0.0, "isotope": "25Mg", "quadrupole_coupling_size_MHz": 3.07, "highest_NQR_line_MHz": 0.92}, "Zn": {"Vzz_1e21_V_per_m2": 4.39, "asymmetry": 0.0, "Vzz_axis": "along c", "isotope": "67Zn", "quadrupole_coupling_size_MHz": 12.9, "highest_NQR_line_MHz": 3.88}, "Te": {"Vzz_1e21_V_per_m2": 1.0, "asymmetry": 0.0}, "O1": {"Vzz_1e21_V_per_m2": 10.4, "asymmetry": 0.2, "isotope": "17O", "quadrupole_coupling_size_MHz": 6.43, "highest_NQR_line_MHz": 1.91}, "O2": {"Vzz_1e21_V_per_m2": 12.1, "asymmetry": 0.2, "isotope": "17O", "quadrupole_coupling_size_MHz": 7.46, "highest_NQR_line_MHz": 2.22}}}, "structure": {"cell": {"a": 5.161, "c": 13.894}, "sites": [["Mg", "3a", 0, 0, 0], ["Mg", "3a", 0, 0, 0.49], ["Zn", "3a", 0, 0, 0.2162], ["Te", "3a", 0, 0, 0.6953], ["O", "9b", 0.001, 0.7099, 0.6043], ["O", "9b", 0.0299, 0.3351, 0.7639]], "relaxed_in": "r²SCAN", "starting_structure": "a calculated one from the Alexandria database"}, "ground_state": {"method": "r²SCAN", "program": "dft", "energy_above_hull_meV_per_atom": 25, "magnetic_order": "none"}, "run_times": {"this_property": ["r²SCAN single point with electric field gradients (10 atoms, 7×7×7 k-mesh): 11 s on 4 vCPUs (AMD EPYC)."]}}